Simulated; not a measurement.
{"formula": "Na3ScMo2O6", "space_group": "C2/m", "property": "band gap", "method": {"name": "HSE06, without phonons or spin–orbit coupling", "program": "dft", "known_error": "In our one test on a magnet of a 4d or 5d metal HSE06's gap was about 2 eV wider than the measured one, and in 44 magnetic insulators of 3d metals it missed by 0.7 eV on average."}, "notes": ["Excitations within a partly filled d shell can absorb light far below this gap.", "An atomic sphere holds only a third to three quarters of a 4d or 5d ion's spin.", "Coordinates of k are in the reciprocal axes of the conventional cell.", "The remaining notes are on the crystal's structure and ground state.", "The gap in r²SCAN+U may be too narrow, but a U on Mo or W can also open a gap in a crystal that is really a metal.", "r²SCAN+U can choose the wrong magnetic order, or give one to a crystal that really has none."], "caution": "Some of these results are doubtful; see the notes after them.", "values": {"band_gap_eV": 3.59, "gap_type": "indirect", "valence_top_at": "zone-boundary point k = (0, 1, 0)", "conduction_bottom_at": "zone-boundary point k = (0, 1, 0.5)", "least_direct_gap_eV": 3.74, "least_direct_gap_at": "zone-boundary point k = (0.5, 0.5, −0.5)", "sizes_of_the_largest_moments_within_atomic_spheres_μB": {"Mo": 1.68}}, "structure": {"cell": {"a": 5.464, "b": 9.464, "c": 5.705, "beta": 108.61}, "sites": [["Na", "2a", 0, 0, 0], ["Na", "4g", 0, 0.3319, 0], ["Sc", "2d", 0, 0.5, 0.5], ["Mo", "4h", 0, 0.1666, 0.5], ["O", "4i", 0.242, 0, 0.7109], ["O", "8j", 0.2345, 0.3358, 0.7111]], "relaxed_in": "r²SCAN+U (U = 2.7 eV on Mo)", "starting_structure": "a calculated one from the Alexandria database"}, "ground_state": {"method": "r²SCAN+U", "program": "dft", "energy_above_hull_meV_per_atom": 0, "band_gap_eV": 3.81, "magnetic_order": "antiferromagnetic"}, "notes_on_the_results": {"notes": ["HSE06 can hold up moments and open a false gap in a compound of a 4d or 5d metal that is really a metal, as many ruthenates and molybdates are.", "The remaining notes are on the crystal's structure and ground state.", "A U works against bonds between atoms of Mo or W, and favours moments in their place. In this crystal, atoms of Mo or W have moments, and their polyhedra share edges or faces. Not all such neighbours really bond. But if these do, their moments, their couplings and the gap may be false, and a form with shorter bonds may be more stable. An oxide may also seem much more stable than it is: of 36 with such moments, the U lowered the energy above the hull in 28, and by over 100 meV per atom in 11."]}, "run_times": {"this_property": ["HSE06 single point with band energies (12 atoms, 36 k-points, bands at 5 k-points, spin-polarised): 15 s on 16 vCPUs (AMD EPYC).", "PBEsol+U single point (12 atoms, 3×3×3 k-mesh, spin-polarised): 9 s on 4 vCPUs (Intel Xeon).", "HSE06 single point (12 atoms, 36 k-points, spin-polarised): 11 s on 16 vCPUs (AMD EPYC).", "Together these used 7.5 vCPU-minutes."]}}